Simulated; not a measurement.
{"formula": "HgGeTeO6", "space_group": "P312", "property": "spin–orbit splittings at the band edges", "method": {"name": "r²SCAN with spin–orbit coupling", "program": "dft", "known_error": "In our tests on 11 semiconductors with no atom heavier than tellurium, r²SCAN's split-off energies were typically 5% under the measured ones (in Carrier and Wei, arXiv:cond-mat/0403409), while its gaps are usually too narrow, and its spin splittings have had only one test against measurement (Sakano et al., arXiv:1205.3005)."}, "notes": ["The bands, and so the gap, were made self-consistent with spin–orbit coupling, with no atom moved.", "Coordinates of k are in the reciprocal axes of the conventional cell.", "The remaining notes are on the crystal's structure and ground state.", "The gap in r²SCAN is typically 20 to 30% too narrow, by our tests."], "structure": {"cell": {"a": 5.08, "c": 4.992}, "sites": [["Hg", "1a", 0, 0, 0], ["Ge", "1d", "1/3", "2/3", 0.5], ["Te", "1f", "2/3", "1/3", 0.5], ["O", "6l", 0.0046, 0.3776, 0.712]], "relaxed_in": "r²SCAN", "starting_structure": "a calculated one, made by putting other elements into a structure from the Materials Project or the Crystallography Open Database and relaxing it with the learned potential PET-OMat"}, "values": {"r²SCAN_gap_without_the_coupling_eV": 1.31, "r²SCAN_gap_with_the_coupling_eV": 1.25, "valence_top_at": "near k = (0.67, −0.33, 0.15)", "conduction_bottom_at": "Γ", "valence_spin_splitting_meV": 10, "conduction_spin_splitting_meV": 0, "conduction_spin_splitting_coefficient_α_eV_Å": "under 0.05"}, "ground_state": {"method": "r²SCAN", "program": "dft", "energy_above_hull_meV_per_atom": 0, "magnetic_order": "none"}, "notes_on_the_results": {"notes": ["Without the coupling, neither edge is a threefold level that lies clear of the other bands, so no split-off energy is given.", "Spins at the valence edge: the band's two branches lie 10 meV apart, with their spins along [0 0 1]. The edge is a valley away from the k-points at which time reversal makes them meet, so it has no linear coefficient.", "Spins at the conduction edge: the band's two branches lie within 1 meV of each other. Near Γ they have no splitting that is linear in k, or one with a coefficient under 0.05 eV Å."]}, "run_times": {"this_property": ["r²SCAN+SOC single point with band energies (9 atoms, 96 k-points, with a search for the band edges over many further k-points): 8 s on 16 vCPUs (AMD EPYC)."]}}